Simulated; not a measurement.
{"material": "Sn(100) on Sc₂Si₂O₇(110) (thortveitite structure)", "family": "metal films on oxides and halides", "design": {"metal": "Sn(100)", "substrate": "Sc2Si2O7(110)"}, "interface": "Sn(100) on Sc₂Si₂O₇(110) (thortveitite structure)", "metal_structure": "β-tin", "model": "A clean film on a clean face, at 0 K. It is strained to a common cell with at least six of its atoms to a layer, and never to a smaller one or a multiple of that, even where the two lattices match, so it usually meets the face at many different sites. The work of adhesion is the work to part them, or twice the metal's surface energy if that is less. The contact angle follows from it by the Young–Dupré equation.", "method": "r²SCAN+rVV10 with PAW at 450 eV, in the DFT code. The learned potential PET-MAD searched for the face's reconstruction and the film's placing, and DFT relaxed the lowest that it found, with the ceramic's lower half held and the film's outer layers rigid. There is no dipole correction. Each material's crystal and surface energy, and an insulator's band edges, were calculated once beforehand, and aren't among this design's timed runs.", "check_against_measurements": {"summary": "The work of adhesion was compared with published wetting, mostly read at second hand (Harding 1970, Ogino 1973, Li 1992, Gladkikh 2015, and others). Nearly all is of liquid drops, whose works were divided by 0.78, the median ratio of the liquids' measured tensions to the calculated surface energies. On 46 pairs, changes were 0.73 J/m² off, against 0.84 for predicting none, but changes of substrate alone were no better than predicting none, and Fe, Co and Ni on silica came out about 1 J/m² too low. So the least change is supported only for a change of metal. A single contact angle, fitted to all pairs, does better, at 0.60. Pairs that reacted in the laboratory were left out, though some are allowed here, such as Ti on MgO. The angle was not scored, and the height and the barrier are unchecked. Three pairs that were found later, on Y₂O₃ and BaTiO₃, were missed by 0.4 to 0.6 J/m², and leave those figures nearly as they are. Only 16 of the listed crystals were compared, so the rest are unchecked, as are films of Sb, Bi and compounds.", "properties": {"work of adhesion": {"bar": "missed, with an error in a change of 0.73 J/m² where at most 0.45 was allowed, and 73% of signs right where 80% were needed", "least_change_taken_as_resolved": "0.8 J/m²"}}, "failed": {"a work of adhesion's change between two substrates": "an error in a change of 0.68 J/m², against a bar of 0.45 and 0.60 for predicting no change"}}, "work_of_adhesion_J_per_m2": 0.39, "work_to_part_J_per_m2": 0.39, "work_to_part_before_sides_relax_J_per_m2": 0.42, "work_to_part_by_PET_MAD_J_per_m2": 0.11, "given_back_as_sides_relax_J_per_m2": {"film": 0.01, "ceramic": 0.03}, "contact_angle_degrees": 110, "metal_surface_energy_J_per_m2": 0.59, "ceramic_surface_energy_mean_of_both_faces_J_per_m2": 1.24, "first_layer_above_highest_ceramic_atom_angstrom": 2.69, "first_layer_to_nearest_ceramic_atom": {"Sn–O": {"least_angstrom": 2.72, "mean_angstrom": 3.21, "film_atoms": 8, "film_atoms_near_the_least": 2, "near_means_within_angstrom": 0.35}, "Sn–Sc": {"least_angstrom": 3.48, "mean_angstrom": 3.86, "film_atoms": 8, "film_atoms_near_the_least": 4, "near_means_within_angstrom": 0.35}, "Sn–Si": {"least_angstrom": 3.64, "mean_angstrom": 4.18, "film_atoms": 8, "film_atoms_near_the_least": 2, "near_means_within_angstrom": 0.35}}, "in_the_top_angstrom_of_a_cell_of_the_bare_face": "2 O, 1 Sc and 1 Si", "area_angstrom2": 74.3, "film_principal_strains": [0.0537, -0.0481], "angle_as_laid_between_film_shortest_in_plane_bond_and_face_shortest_repeat_degrees": 12.0, "k_mesh": [4, 2, 1], "electron_barrier_with_HSE06_edges_eV": 1.82, "ceramic_HSE06_gap_on_its_mesh_eV": 6.42, "barrier_range_over_the_middle_atoms_eV": 0.25, "barrier_definition": "The bulk's HSE06 conduction edge, lined up on the electrostatic potential at the slab's middle atoms, less the slab's r²SCAN+rVV10 Fermi level. The range is the span of those atoms' line-ups. That span is between single sites of a thin, relaxed slab, and isn't the mean's error. In 173 test designs the innermost atoms alone moved the mean by at most about 0.25 eV.", "bulk_HSE06_and_r2SCAN_edges_seconds_on_16_CPUs": 15, "crystals": ["Sc₂Si₂O₇ is indexed in C2/m, with a = 6.503 Å, b = 8.477 Å, c = 4.677 Å, β = 102.8°, as DFT relaxed it. It started from the Crystallography Open Database's entry 1528085, which PET-MAD relaxed first."], "structure_relaxed_by_PET_MAD": {"cell_angstrom": [[3.958, 5.293, 0.0], [-10.071, 5.293, 0.0], [0.0, 0.0, 31.747]], "elements": ["O", "O", "O", "O", "O", "O", "Sc", "Sc", "Sc", "Si", "Si", "Si", "O", "O", "O", "O", "O", "O", "O", "O", "O", "Si", "Si", "Si", "Sc", "Sc", "Sc", "O", "O", "O", "O", "O", "O", "O", "O", "O", "O", "O", "O", "Sc", "Sc", "Sc", "Si", "Si", "Si", "O", "O", "O", "O", "O", "O", "O", "O", "O", "Si", "Si", "Si", "Sc", "Sc", "Sc", "O", "O", "O", "O", "O", "O", "Sn", "Sn", "Sn", "Sn", "Sn", "Sn", "Sn", "Sn", "Sn", "Sn", "Sn", "Sn", "Sn", "Sn", "Sn", "Sn", "Sn", "Sn", "Sn", "Sn", "Sn", "Sn", "Sn", "Sn", "Sn", "Sn", "Sn", "Sn", "Sn", "Sn", "Sn", "Sn"], "positions_angstrom": [[-3.613, 8.134, 5.71], [1.782, 2.841, 5.71], [-2.895, 2.841, 5.71], [-0.63, 5.862, 5.5], [-5.306, 5.862, 5.5], [0.089, 0.569, 5.5], [-6.718, 4.608, 6.15], [2.635, 4.608, 6.15], [-2.041, 4.608, 6.15], [-4.389, 6.877, 6.372], [1.006, 1.584, 6.372], [0.288, 6.877, 6.372], [-3.303, 5.864, 7.137], [-7.979, 5.864, 7.137], [1.374, 5.864, 7.137], [-5.322, 7.473, 7.575], [0.073, 2.179, 7.575], [-0.645, 7.473, 7.575], [-6.113, 4.307, 8.031], [-6.831, 9.6, 8.031], [-1.436, 4.307, 8.031], [-5.221, 3.122, 8.72], [-5.94, 8.415, 8.72], [-0.545, 3.122, 8.72], [-2.869, 5.521, 9.165], [-7.545, 5.521, 9.165], [1.808, 5.521, 9.165], [-4.742, 9.096, 9.593], [0.653, 3.803, 9.593], [-4.024, 3.803, 9.593], [-2.212, 7.425, 9.595], [-6.888, 7.425, 9.595], [-1.494, 2.132, 9.595], [-4.263, 6.275, 10.584], [-8.943, 6.281, 10.61], [0.427, 6.263, 10.627], [-6.455, 4.659, 10.771], [2.896, 4.665, 10.79], [-1.78, 4.671, 10.795], [-3.605, 8.187, 11.077], [1.793, 2.896, 11.088], [-2.884, 2.895, 11.066], [-9.856, 5.318, 11.551], [-0.501, 5.309, 11.568], [-5.186, 5.325, 11.529], [-5.008, 9.438, 12.26], [0.352, 4.103, 12.282], [-4.307, 4.148, 12.255], [-1.017, 6.316, 12.72], [-5.724, 6.346, 12.654], [-0.322, 1.017, 12.71], [-3.102, 7.871, 13.12], [-7.812, 7.852, 13.143], [-2.405, 2.575, 13.111], [-2.014, 6.877, 13.875], [-6.671, 6.882, 13.866], [-1.36, 1.527, 13.847], [-4.347, 9.138, 14.128], [1.006, 3.779, 14.162], [-3.636, 3.854, 14.106], [-5.76, 7.875, 14.763], [-0.489, 2.473, 14.867], [-1.122, 7.884, 14.808], [-2.771, 5.603, 14.529], [-7.383, 5.595, 14.548], [1.83, 5.555, 14.48], [0.418, 5.807, 17.512], [-5.136, 3.112, 17.425], [-6.638, 5.766, 17.508], [1.978, 3.162, 17.484], [-0.806, 1.964, 17.24], [-2.387, 4.544, 17.566], [-3.98, 7.21, 17.57], [-5.486, 9.903, 17.576], [-0.026, 0.411, 20.323], [-1.554, 3.023, 20.302], [-3.083, 5.678, 20.336], [-4.617, 8.34, 20.336], [0.998, 4.734, 20.28], [-0.549, 7.384, 20.366], [-6.024, 4.728, 20.334], [-7.559, 7.386, 20.316], [0.491, 5.563, 23.314], [-4.996, 2.916, 23.314], [-6.524, 5.563, 23.314], [2.019, 2.916, 23.314], [-1.107, 2.255, 23.314], [-2.635, 4.902, 23.314], [-4.163, 7.548, 23.314], [-5.691, 10.195, 23.314], [0.04, 0.27, 26.247], [-1.489, 2.916, 26.247], [-3.017, 5.563, 26.247], [-4.545, 8.21, 26.247], [0.873, 4.902, 26.247], [-0.656, 7.548, 26.247], [-6.142, 4.902, 26.247], [-7.67, 7.548, 26.247]]}, "structure_relaxed_by_DFT": {"cell_angstrom": [[3.958, 5.293, 0.0], [-10.071, 5.293, 0.0], [0.0, 0.0, 31.747]], "elements": ["O", "O", "O", "O", "O", "O", "Sc", "Sc", "Sc", "Si", "Si", "Si", "O", "O", "O", "O", "O", "O", "O", "O", "O", "Si", "Si", "Si", "Sc", "Sc", "Sc", "O", "O", "O", "O", "O", "O", "O", "O", "O", "O", "O", "O", "Sc", "Sc", "Sc", "Si", "Si", "Si", "O", "O", "O", "O", "O", "O", "O", "O", "O", "Si", "Si", "Si", "Sc", "Sc", "Sc", "O", "O", "O", "O", "O", "O", "Sn", "Sn", "Sn", "Sn", "Sn", "Sn", "Sn", "Sn", "Sn", "Sn", "Sn", "Sn", "Sn", "Sn", "Sn", "Sn", "Sn", "Sn", "Sn", "Sn", "Sn", "Sn", "Sn", "Sn", "Sn", "Sn", "Sn", "Sn", "Sn", "Sn", "Sn", "Sn"], "positions_angstrom": [[-3.613, 8.134, 5.71], [1.782, 2.841, 5.71], [-2.895, 2.841, 5.71], [-0.63, 5.862, 5.5], [-5.306, 5.862, 5.5], [0.089, 0.569, 5.5], [-6.718, 4.608, 6.15], [2.635, 4.608, 6.15], [-2.041, 4.608, 6.15], [-4.389, 6.877, 6.372], [1.006, 1.584, 6.372], [0.288, 6.877, 6.372], [-3.303, 5.864, 7.137], [-7.979, 5.864, 7.137], [1.374, 5.864, 7.137], [-5.322, 7.473, 7.575], [0.073, 2.179, 7.575], [-0.645, 7.473, 7.575], [-6.113, 4.307, 8.031], [-6.831, 9.6, 8.031], [-1.436, 4.307, 8.031], [-5.221, 3.122, 8.72], [-5.94, 8.415, 8.72], [-0.545, 3.122, 8.72], [-2.869, 5.521, 9.165], [-7.545, 5.521, 9.165], [1.808, 5.521, 9.165], [-4.742, 9.096, 9.593], [0.653, 3.803, 9.593], [-4.024, 3.803, 9.593], [-2.212, 7.425, 9.595], [-6.888, 7.425, 9.595], [-1.494, 2.132, 9.595], [-4.263, 6.276, 10.554], [-8.943, 6.281, 10.57], [0.42, 6.269, 10.577], [-6.451, 4.654, 10.746], [2.9, 4.661, 10.762], [-1.777, 4.665, 10.761], [-3.613, 8.19, 11.092], [1.782, 2.9, 11.104], [-2.893, 2.898, 11.084], [-9.86, 5.33, 11.53], [-0.504, 5.321, 11.537], [-5.189, 5.334, 11.514], [-5.008, 9.461, 12.248], [0.361, 4.14, 12.261], [-4.304, 4.175, 12.25], [-1.038, 6.374, 12.64], [-5.747, 6.396, 12.589], [-0.331, 1.074, 12.643], [-3.127, 7.882, 13.105], [-7.836, 7.866, 13.126], [-2.426, 2.587, 13.092], [-2.012, 6.895, 13.835], [-6.686, 6.893, 13.827], [-1.333, 1.574, 13.823], [-4.362, 9.146, 14.136], [1.005, 3.817, 14.171], [-3.636, 3.861, 14.124], [-5.782, 7.884, 14.722], [-0.474, 2.554, 14.793], [-1.123, 7.895, 14.76], [-2.748, 5.615, 14.485], [-7.376, 5.596, 14.496], [1.873, 5.59, 14.451], [0.382, 5.877, 17.478], [-5.178, 3.194, 17.479], [-6.664, 5.844, 17.499], [1.932, 3.192, 17.466], [-0.832, 1.916, 17.41], [-2.387, 4.546, 17.507], [-3.964, 7.186, 17.519], [-5.475, 9.87, 17.525], [-0.018, 0.434, 20.255], [-1.552, 3.062, 20.24], [-3.088, 5.717, 20.269], [-4.596, 8.367, 20.253], [0.984, 4.749, 20.218], [-0.533, 7.381, 20.305], [-6.024, 4.74, 20.282], [-7.553, 7.397, 20.253], [0.511, 5.569, 23.222], [-4.976, 2.922, 23.222], [-6.504, 5.569, 23.222], [2.039, 2.922, 23.222], [-1.086, 2.26, 23.222], [-2.614, 4.907, 23.222], [-4.142, 7.554, 23.222], [-5.671, 10.2, 23.222], [0.06, 0.275, 26.156], [-1.468, 2.922, 26.156], [-2.996, 5.569, 26.156], [-4.525, 8.215, 26.156], [0.893, 4.907, 26.156], [-0.635, 7.554, 26.156], [-6.122, 4.907, 26.156], [-7.65, 7.554, 26.156]]}, "run_times": ["search of a film's placings with PET-MAD (98 atoms): 70 s on 16 vCPUs (AMD EPYC).", "r²SCAN+rVV10 relaxation of a slab, 5 runs (32 to 98 atoms): 29 to 151 s each on 16 vCPUs (AMD EPYC, Intel Xeon).", "r²SCAN+rVV10 levels of a slab (98 atoms): 50 s on 16 vCPUs (Intel Xeon)."]}